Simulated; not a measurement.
{"film": "amorphous In–Ga–Zn oxide (In:Ga:Zn = 2:1:2)", "defect": "a proton", "series": "Protons in whole cells of amorphous In–Ga–Zn oxides, from film to film", "method": "Plane-wave PAW DFT in our DFT code, at the one k-point (¼, ¼, ¼) and at the film's own fixed lattice. r²SCAN found the structures, with the middle of a smooth cutoff at 330 eV in the searches and then at 540 eV. HSE06, DD-PBE0 and HISS are single points at those structures, at 510 eV. DD-PBE0 has 1/ε∞ = 0.265 of exact exchange, by the film's calculated ε∞, and HISS is a double range-separated hybrid. An even number of electrons was relaxed without spin, and then tested for a lower magnetic state in r²SCAN, but not in the hybrids. \"HSE06, relaxed\" has each structure converged again in HSE06. The search alone was at the k-point (½, ½, ½). A site is named by the metals about its O in the perfect film. The proton was relaxed from three starts on every O, and from more on the lower ones, with no anneal of the film. The hydride was relaxed in holes throughout the cell, and again about the lowest. A minimum or a hop wasn't kept if its atoms that move over 0.5 Å are 20 or more, and form a chain across the cell, and so join their own images. A glass can relax for good when it's disturbed. So at low or limiting minima the defect was undone and the film relaxed, and any gain of over 0.05 eV was added back there, and at each minimum that is nearer to that film than to the first. That test can miss a gain, so a low site may still owe some of its depth to one. It can also find a gain that a form hadn't taken, which puts that form too high. At −1, H was also searched throughout the cell as a hydroxyl beside two electrons that metals trap, mostly by drawing two metals together as the O between them made way. That search was at (¼, ¼, ¼), and passed over any form whose undoing left the glass itself lower. Each such form has its own correction for images. It had no hops, so how fast it arises is unknown. The table's energies are r²SCAN single points at 540 eV on the search's structures. An O's lowest minimum may also be one that the search for hops came upon, and the low sites were searched hardest. The cell's lowest were relaxed again at 540 eV. A linear fit of ours, of the hybrids' energies to interatomic distances, then picked any further minima of charge +1 that a hybrid might put under the lowest, and up to three of those were converged too. One was passed over if it lay in another relaxed film, or if its own or a neighbour's undoing showed a gain in r²SCAN, or by that fit one of over half its depth in a hybrid. No value is the fit's. A formation energy has the Fermi level at the same method's conduction edge, with the atoms at rest, counts O from ½O₂ and H from ½H₂, and has Kumagai and Oba's correction for a charge's images, as the mean over the cell's converged structures at that charge. The level is the Fermi level at which the lowest forms that were found at the two charges tie, wherever they lie in the cell. It's counted from that edge, so one in the gap is negative. Lengths, charges and harmonic wavenumbers are r²SCAN's. In, Ga and Zn count as bonded to O within 2.65, 2.35 and 2.5 Å, and to H within 2.45, 2.2 and 2.25. A bond to O is broken or made if it passes that by 0.15 Å on both sides.", "film's_making": "The film is modelled by 7 cubic, periodic and stoichiometric cells of 161 atoms, with no surface and no hydrogen of their own. A learned potential cooled each from a melt, at 10 K/ps from 1,900 to 700 K, at no pressure. 1 more of this film's cells was dropped for beginning to crystallise. r²SCAN relaxed the cells to zero pressure, though a cube keeps a shear stress of about 1 GPa, and aged them: it put a vacancy (neutral, and +2) or a proton at each O, or a hydride beside each metal atom, relaxed, undid that and relaxed again, and kept any form that was over 0.04 eV lower with no O–O or metal–metal bond. A wider search can still find lower ones. A sputtered or ALD film isn't made so, and its structure may differ.", "known_errors": "In six cells of different compositions, r²SCAN's search for the proton went on with more starts at every O and about 70% more hops, which lowered the lowest site in one, by 0.06 eV. An anneal by a learned potential, of 32 ps at up to 900 K, then led to a deeper site in two, by 0.12 and 0.18 eV (9 and 15% of the long-range barrier), or in all six, by up to 0.5, if changes that span the cell count. None of those cells was of lowered density. Some of a site's depth in a hybrid may be a gain of the film's that r²SCAN lacks. The remaining tests were of defects at single sites in such films. Forms in five compositions were relaxed again in cells eight times as large, in r²SCAN at the lower cutoff and with no new search. Some bare vacancies then gave their electrons to the band, and fell by 0.4 to 1.5 eV (30% of r²SCAN's gap or more), so the small cell can hold forms that a film wouldn't. They were all three neutral ones whose filled level lay within 0.3 eV of the conduction edge, three of 13 from there to 0.7, and seven of nine at +1 within 0.6, but none of 13 deeper forms. With electrons kept at the defect, 39 levels moved by 0.05 eV (root mean square; 4% of that gap), and 81 formation energies by 0.06, but 20 others, in which more than five atoms move over 0.5 Å, by 0.18 (15%). At the same structures, 16 r²SCAN levels differed in VASP by 0.04 eV, and 40 formation energies by 0.07 (root mean squares; 3 and 5% of the gap). From each method's conduction edge, 29 levels lay on average 0.57 eV higher in r²SCAN than in the RPA with G₀W₀'s edge, and 0.40 higher in HSE06 (19 and 14% of G₀W₀'s gap). DD-PBE0's and HISS's differed from the RPA's by 2 and 5% of it (root mean squares), though their gaps are 17% wider. Those tests were made before the hydroxyl was searched at −1. With about twice the starts its energy stayed within 0.05 eV at 17 of 24 sites, fell at six, by up to 0.3 eV (about 25% of r²SCAN's gap), and rose at one, by 0.4. A site then also starts from the whole cell's other minima, which lowered about one in eight, by a median of 0.3 eV and up to 1.2. Others may be missed by as much. In cells eight times as large, 20 forms with two electrons trapped beside one H were relaxed again too. Five of the nine whose filled level lay over r²SCAN's conduction edge or within 0.3 eV of it gave them to the band, but none of 11 deeper ones. With their electrons kept, their levels moved by 0.05 eV (root mean square; 3% of r²SCAN's gap). With the hydroxyl, 13 r²SCAN levels differed in VASP by 0.02 eV (2% of the gap), and 11 lay on average 0.57 eV over the RPA's, HSE06's 0.36 over, DD-PBE0's 0.04 under and HISS's 0.06 over (19, 12, 1 and 2% of G₀W₀'s gap). The correction for images puts its whole charge at the H, which by a model of two point charges lowers its level by about 0.02 eV.", "lab_check": "We found no measured thermodynamic level or formation energy of this defect in an amorphous film, so those and their trends with composition are unchecked. r²SCAN and HSE06 make H a shallow donor in crystalline ZnO, In₂O₃ and β-Ga₂O₃, as H or muonium is observed to be, while DD-PBE0 and HISS put its (+1/−1) level 0.3 eV under β-Ga₂O₃'s conduction edge. In dense amorphous InGaZnO₄ each method makes the lowest H⁺ stabler than the lowest H⁻ up to the conduction edge, in all eight cells, and in HSE06 no neutral atom was stable at any of 58 sites, as measured carriers and muons imply. A hydroxyl beside two trapped electrons, which was searched after that check, is stabler than the cell's lowest H⁺ at the edge in one of them in DD-PBE0 and HISS, and in none in r²SCAN or HSE06. With no bar set, H⁻'s filled level there (at the 50 or so sites where it stood out from the valence band) was on average 27% shallower in HSE06 than a measured state that grows with H but may be OH's, and 3 to 6% deeper in HISS and DD-PBE0. Five of hydrogen's harmonic wavenumbers in crystalline ZnO and In₂O₃ were 5.3% from measured ones in r²SCAN (root mean square, with the stretches' anharmonicity taken out), which just misses our bar of 5%. HSE06's gap of amorphous InGaZnO₄ is 21% under measured ones, and DD-PBE0's and HISS's are 8 to 9% over.", "cell": {"name": "cell 5", "atoms": "In28 Ga14 Zn28 O91", "side_Å": 12.76, "film's_density_g/cm³": 6.03, "defects_per_cm³": "5e+20"}, "table_in_r²SCAN": {"columns": "the O and its metals; and at its lowest minimum, H's distances to that O and to the next in Å, the furthest move of an atom of the film in Å, and the energy. Energies are in eV, over the table's lowest.", "rows": ["70 In2Zn 0.976 2.36 0.2 0.90", "71 In2Zn 1.011 1.61 0.4 0.03", "72 In2Zn2 0.997 1.60 1.1 1.04", "73 InZn3 1.001 1.67 0.7 1.40", "74 In2Ga 0.976 2.30 0.7 1.17", "75 InGaZn2 1.006 1.61 0.9 0.75", "76 In2Ga 1.012 1.62 0.7 0.59", "77 In4 0.975 2.55 0.7 1.74", "78 In2Zn 1.038 1.61 0.7 1.11", "79 In2GaZn 0.973 2.15 0.7 0.61", "80 GaZn2 0.973 2.27 0.2 1.18", "81 In3Zn 0.968 2.30 0.5 1.38", "82 InGa2Zn 1.001 1.78 1.0 1.72", "83 In3Zn 0.986 1.79 0.4 1.14", "84 In2Zn2 0.988 1.84 0.4 0.40", "85 InGa2 1.016 1.60 0.7 1.53", "86 In2GaZn 0.971 2.11 1.4 0.72", "87 In3Zn 0.974 2.31 1.5 0.46", "88 In2Zn2 1.015 1.65 0.7 1.21", "89 InGaZn2 1.009 1.64 1.7 1.19", "90 In2Ga 1.034 1.54 0.4 0.13", "91 InGaZn 0.974 2.16 0.3 1.03", "92 In3 1.000 1.73 0.5 1.04", "93 In2Ga2 0.978 1.90 0.8 1.31", "94 Zn4 0.982 1.94 1.3 0.90", "95 InZn3 1.028 1.52 0.7 1.01", "96 InZn3 0.976 2.33 0.7 0.98", "97 In2Ga 0.981 2.22 1.4 0.96", "98 In3Ga 1.033 1.46 0.7 0.44", "99 In2Zn2 0.975 2.08 0.9 0.79", "100 In2Zn2 0.993 1.68 0.6 0.71", "101 InZn3 0.967 2.48 1.1 0.78", "102 GaZn3 1.008 1.66 1.2 1.12", "103 In2GaZn 0.994 1.86 0.6 1.86", "104 InGaZn 0.974 2.53 0.3 1.10", "105 In4 0.971 2.16 0.7 0.97", "106 InGaZn 1.064 1.47 0.8 0.72", "107 In2Zn 1.001 1.68 0.8 0.48", "108 In3 0.978 1.98 0.2 0.82", "109 In2Zn2 0.976 2.24 1.3 1.27", "110 GaZn3 0.969 2.35 1.4 0.58", "111 InGa2 1.063 1.45 0.7 1.32", "112 In2Zn 0.978 2.02 0.8 0.73", "113 In2Zn2 1.030 1.51 1.1 0.98", "114 Ga2Zn 0.992 1.98 0.7 1.21", "115 In2GaZn 0.968 2.46 0.5 1.89", "116 In2Ga 0.978 2.40 0.3 1.07", "117 InGaZn2 1.010 1.56 0.8 1.18", "118 GaZn2 0.970 2.30 1.1 0.95", "119 In3Zn 1.009 1.71 0.6 1.23", "120 In2GaZn 0.982 1.79 1.9 0.00", "121 In2Zn2 1.010 1.61 0.9 0.85", "122 In2Zn2 0.974 2.05 1.5 1.22", "123 In2GaZn 0.985 1.87 0.4 1.13", "124 InGaZn2 0.974 2.22 0.9 1.39", "125 InGaZn2 1.012 1.68 0.6 1.16", "126 In2Ga 1.004 1.64 0.9 0.63", "127 Ga2Zn 0.971 2.45 0.3 1.10", "128 In2Zn2 0.990 1.78 0.4 1.69", "129 InZn3 0.979 1.86 0.7 1.23", "130 InGaZn 1.013 1.65 0.5 1.17", "131 In3Zn 0.983 2.06 0.4 1.61", "132 In2Zn2 0.972 2.33 0.9 1.11", "133 InGaZn 0.976 2.12 0.4 1.16", "134 InGaZn2 0.972 2.49 1.1 1.48", "135 In4 0.969 2.50 0.5 1.22", "136 In2GaZn 1.003 1.71 1.1 0.84", "137 Ga2Zn 0.981 1.93 0.6 1.90", "140 In2Ga 0.976 2.23 0.4 1.03", "141 In2Zn2 0.976 2.19 1.1 1.26", "142 InZn2 1.023 1.58 0.2 0.62", "143 GaZn2 1.010 1.61 1.8 1.03", "144 In3Zn 0.983 2.10 0.8 1.60", "145 InGaZn 1.040 1.58 0.4 0.76", "146 InGaZn 1.006 1.62 0.6 0.44", "147 InGa2 1.011 1.64 0.3 1.58", "148 InGa2 0.974 2.01 0.1 1.53", "149 In2Zn2 0.970 2.52 1.4 1.02", "150 In3 0.976 2.12 0.8 0.76", "151 InGa2Zn 0.988 1.95 0.8 1.65", "152 In2Zn 0.976 2.16 0.3 0.99", "153 InGaZn 1.008 1.77 0.4 1.14", "154 InGaZn2 0.978 2.26 1.7 1.32", "155 InZn3 1.045 1.41 2.0 0.62", "156 InGaZn2 1.000 1.82 1.1 0.78", "157 InGaZn 0.976 2.50 0.1 1.48", "158 InZn2 0.978 1.96 1.4 0.55", "159 GaZn3 1.013 1.68 0.6 1.01", "160 In3Zn 0.982 2.10 0.7 1.64"], "mean_eV": 1.05, "standard_deviation_eV": 0.4, "mean_by_metals_eV": {"In2Zn": "0.70 at 6 sites", "In2Ga": "0.80 at 7 sites", "In3": "0.87 at 3 sites", "GaZn3": "0.90 at 3 sites", "InGaZn": "1.00 at 9 sites", "InZn3": "1.00 at 6 sites", "In2GaZn": "1.01 at 7 sites", "In2Zn2": "1.04 at 13 sites", "GaZn2": "1.05 at 3 sites", "InGaZn2": "1.16 at 8 sites", "In3Zn": "1.29 at 7 sites", "In4": "1.31 at 3 sites", "Ga2Zn": "1.40 at 3 sites", "InGa2": "1.49 at 4 sites"}}, "O_on_which_no_minimum_was_kept": {"In3": 1, "In3Ga": 1}, "cell's_gap_eV": {"r²SCAN": 1.16, "HSE06": 2.26, "DD-PBE0": 3.1, "HISS": 3.17, "HSE06, relaxed": 2.3}, "lowest_at_charge_+1": [{"site": "O 120 (In2GaZn)", "its_metals_in_the_perfect_film_(and_how_many_O_each_has)": "Ga at 1.97 Å (5 O), In at 2.13 Å (7 O), In at 2.17 Å (5 O), Zn at 2.40 Å (5 O)", "hydrogen_is": "a hydroxyl", "hydrogen": [{"nearest_O_Å": 0.982, "next_O_Å": 1.79, "between_those_O_Å": 2.66, "nearest_O's_metals": "In at 2.14 Å (6 O), In at 2.14 Å (6 O)", "Bader_charge_e": 0.6}], "H's_wavenumbers_cm⁻¹": [3394, 1033, 776], "film's_change": {"furthest_move": "Zn by 1.86 Å", "move_over_0.5_Å": "3 Zn, 6 O, 2 In and 1 Ga", "bonds_broken": "3 In–O, 2 Ga–O and 2 Zn–O", "bonds_made": "6 In–O, 2 Ga–O and 5 Zn–O"}, "atoms_within_3.5_Å_xyz": "H 0.00 0.00 0.00; O 0.86 -0.02 0.47; O -1.39 1.03 -0.48; In 0.91 2.00 1.20; Zn -0.10 1.64 -1.89; In 1.68 -1.99 0.60; In -2.48 0.72 1.30; O -0.24 -2.96 0.27; O 1.32 2.58 -0.81; O -0.96 1.71 2.49", "formation_energy_eV": {"r²SCAN": -1.58, "HSE06": -1.31, "DD-PBE0": -0.96, "HISS": -0.97, "HSE06, relaxed": -1.29}, "notes": ["Converging it again in HSE06 moved an atom by 0.3 Å, to the same structure as another site, so the two count once in relaxed HSE06."]}, {"site": "O 120 (In2GaZn)", "its_metals_in_the_perfect_film_(and_how_many_O_each_has)": "Ga at 1.97 Å (5 O), In at 2.13 Å (7 O), In at 2.17 Å (5 O), Zn at 2.40 Å (5 O)", "hydrogen_is": "a hydroxyl", "hydrogen": [{"nearest_O_Å": 0.979, "next_O_Å": 1.83, "between_those_O_Å": 2.64, "nearest_O's_metals": "In at 2.13 Å (6 O), In at 2.14 Å (6 O)", "Bader_charge_e": 0.6}], "H's_wavenumbers_cm⁻¹": [3449, 1023, 742], "film's_change": {"furthest_move": "Zn by 1.62 Å", "move_over_0.5_Å": "3 Zn, 6 O and 2 In", "bonds_broken": "3 In–O, 2 Ga–O and 2 Zn–O", "bonds_made": "6 In–O, 1 Ga–O and 5 Zn–O"}, "atoms_within_3.5_Å_xyz": "H 0.00 0.00 0.00; O 0.87 -0.01 0.45; O -1.36 1.17 -0.36; In 0.81 2.01 1.17; Zn -0.18 1.68 -1.91; In 1.64 -1.99 0.62; In -2.53 0.75 1.33; O -0.29 -2.94 0.28; O 1.25 2.62 -0.82; O -1.01 1.74 2.52; O 2.48 -2.04 -1.35", "formation_energy_eV": {"r²SCAN": -1.57, "HSE06": -1.32, "DD-PBE0": -0.98, "HISS": -1.09, "HSE06, relaxed": -1.29}}, {"site": "O 71 (In2Zn)", "its_metals_in_the_perfect_film_(and_how_many_O_each_has)": "Zn at 1.90 Å (4 O), In at 2.04 Å (6 O), In at 2.08 Å (5 O)", "hydrogen_is": "a hydroxyl", "hydrogen": [{"nearest_O_Å": 1.011, "next_O_Å": 1.61, "between_those_O_Å": 2.61, "nearest_O's_metals": "Zn at 2.03 Å (4 O), In at 2.15 Å (6 O), In at 2.29 Å (6 O)", "Bader_charge_e": 0.63}], "H's_wavenumbers_cm⁻¹": [2823, 1159, 1054], "film's_change": {"furthest_move": "In by 0.41 Å", "bonds_made": "2 In–O"}, "atoms_within_3.5_Å_xyz": "H 0.00 0.00 0.00; O -0.72 0.70 -0.15; O 1.12 -1.16 -0.07; In 0.45 2.08 -1.53; Zn -1.07 2.03 1.34; In -2.61 -0.28 -0.48; Ga 0.92 -1.97 1.59; O 2.26 1.42 -0.74; O -1.82 -2.25 -0.26; In -0.04 -2.81 -1.10; O -0.74 -2.04 2.45; In 3.20 -0.58 -0.40; O 0.60 0.75 -3.15; O -1.02 0.98 3.01; O -0.21 3.36 0.20", "formation_energy_eV": {"r²SCAN": -1.56, "HSE06": -1.35, "DD-PBE0": -0.99, "HISS": -0.98, "HSE06, relaxed": -1.31}}], "lowest_H⁻_at_charge_−1,_from_160_starts": [{"hydrogen_is": "H on metal", "hydrogen": [{"nearest_O_Å": 2.72, "its_metals": "Zn at 1.59 Å (3 O), Zn at 1.87 Å (4 O)", "Bader_charge_e": -0.4}], "H's_wavenumbers_cm⁻¹": [1649, 933, 560], "film's_change": {"furthest_move": "O by 0.77 Å", "move_over_0.5_Å": "3 O", "bonds_broken": "1 In–O and 1 Zn–O", "bonds_made": "1 Ga–O"}, "atoms_within_3.5_Å_xyz": "H 0.00 0.00 0.00; Zn 0.08 1.58 0.17; Zn 1.07 0.08 -1.54; O 0.69 -1.81 -1.90; O 0.36 1.96 -1.92; O -0.32 0.57 2.70; O -2.04 -1.93 -0.39; O 2.69 0.80 -0.55; In 1.08 -1.06 2.47; O 2.30 -1.67 0.85; Ga -1.18 -1.92 -2.02; O 1.43 2.64 1.19; O -3.05 1.12 -0.63; Zn 1.52 -2.90 -0.51; O -1.09 3.15 0.21; Zn -3.29 -0.60 0.17; O -0.33 -2.65 2.20; O -1.84 -0.47 -2.90", "formation_energy_eV": {"r²SCAN": 0.8, "HSE06": 0.6, "DD-PBE0": 0.22, "HISS": 0.13, "HSE06, relaxed": 0.56}}, {"hydrogen_is": "H on metal", "hydrogen": [{"nearest_O_Å": 2.705, "its_metals": "Zn at 1.59 Å (3 O), Zn at 1.84 Å (4 O)", "Bader_charge_e": -0.4}], "H's_wavenumbers_cm⁻¹": [1650, 988, 558], "film's_change": {"furthest_move": "O by 0.70 Å", "move_over_0.5_Å": "2 O", "bonds_broken": "1 In–O and 1 Zn–O", "bonds_made": "1 In–O and 2 Ga–O"}, "atoms_within_3.5_Å_xyz": "H 0.00 0.00 0.00; Zn 0.09 1.57 0.22; Zn 1.08 0.08 -1.49; O 0.73 -1.82 -1.87; O -0.28 0.44 2.68; O 0.39 1.97 -1.87; O -1.99 -1.98 -0.30; O 2.70 0.83 -0.49; Ga -1.15 -1.94 -1.95; O 2.34 -1.70 0.88; In 1.14 -1.18 2.53; O 1.40 2.62 1.33; O -3.02 1.09 -0.57; Zn -3.24 -0.63 0.23; O -1.07 3.15 0.26; Zn 1.55 -2.93 -0.49; O -1.80 -0.48 -2.84", "formation_energy_eV": {"r²SCAN": 0.81, "HSE06": 0.63, "DD-PBE0": 0.26, "HISS": 0.24, "HSE06, relaxed": 0.59}}], "level_(+1/−1)_with_H⁻_alone_at_−1,_from_the_conduction_edge_eV": {"r²SCAN": 1.19, "HSE06": 0.97, "DD-PBE0": 0.6, "HISS": 0.61, "HSE06, relaxed": 0.93}, "methods_agree_on_its_sign": true, "lowest_hydroxyls_beside_two_trapped_electrons_at_charge_−1,_from_395_starts": [{"hydrogen_is": "a hydroxyl", "hydrogen": [{"nearest_O_Å": 0.981, "next_O_Å": 1.75, "between_those_O_Å": 2.66, "nearest_O's_metals": "Zn at 2.03 Å (5 O), Zn at 2.10 Å (4 O), In at 2.29 Å (5 O)", "Bader_charge_e": 0.6}], "trapped_electrons": {"of_the_highest_filled_level": "In with 4 O has 23% (and gains 0.75 e), Zn with 3 O has 15% (and gains 0.26 e)", "closest_of_those_metals": "In–Zn at 2.64 Å, against 3.13 in the perfect film"}, "H's_wavenumbers_cm⁻¹": [3373, 979, 830], "film's_change": {"furthest_move": "O by 2.70 Å", "move_over_0.5_Å": "3 O, 3 Zn and 3 In", "bonds_broken": "4 In–O and 4 Zn–O", "bonds_made": "3 In–O, 1 Ga–O and 4 Zn–O"}, "atoms_within_3.5_Å_xyz": "H 0.00 0.00 0.00; O 0.67 -0.47 -0.55; O -1.56 0.09 0.79; Zn -0.50 -0.87 -2.25; Zn 0.50 -2.46 -0.23; In -0.58 -0.65 2.49; In -2.04 2.08 0.40; In 2.92 -0.32 -0.16; O 2.41 1.69 0.34; O -2.42 -0.49 -1.84; In -2.90 -1.41 0.05; O -0.08 3.22 0.74; O 0.19 0.59 -3.32; O -1.52 -3.02 -0.26; O 0.64 1.15 3.14; O 0.58 -2.61 -2.22", "formation_energy_eV": {"r²SCAN": 0.62, "HSE06": 0.46, "DD-PBE0": 0.12, "HISS": 0.3, "HSE06, relaxed": 0.42}, "notes": ["Here, in r²SCAN, the highest filled level lies over the conduction edge or within 0.3 eV of it, so in a larger cell the band may take its electrons.", "It came from the search at a single site, whose runs are in that one's record.", "The film doesn't go back once this form is undone, but in r²SCAN stays 1.16 eV over where it began, which could hide a gain of its own."]}, {"hydrogen_is": "a hydroxyl", "hydrogen": [{"nearest_O_Å": 1.025, "next_O_Å": 1.49, "between_those_O_Å": 2.51, "nearest_O's_metals": "Ga at 1.99 Å (4 O), In at 2.25 Å (5 O), In at 2.30 Å (6 O)", "Bader_charge_e": 0.64}], "trapped_electrons": {"of_the_highest_filled_level": "In with 4 O has 24% (and gains 0.72 e)"}, "H's_wavenumbers_cm⁻¹": [2536, 1267, 1052], "film's_change": {"furthest_move": "In by 1.33 Å", "move_over_0.5_Å": "2 In and 4 O", "bonds_broken": "2 In–O and 1 Ga–O", "bonds_made": "2 In–O and 1 Ga–O"}, "atoms_within_3.5_Å_xyz": "H 0.00 0.00 0.00; O -1.01 0.06 0.18; O 1.49 -0.07 -0.07; In 1.66 1.62 1.16; In -1.99 -1.21 -1.39; Ga -2.15 1.68 -0.05; In -1.34 0.21 2.45; O -0.12 1.99 2.12; In 2.13 0.39 -2.04; O 0.72 1.88 -2.19; In 2.58 -1.94 0.18; O -0.54 -1.35 -2.91; O -2.71 0.87 -1.59; O -0.02 -1.20 3.20", "formation_energy_eV": {"r²SCAN": 0.68, "HSE06": 0.4, "DD-PBE0": 0.09, "HISS": 0.26, "HSE06, relaxed": 0.23}, "notes": ["Here, in r²SCAN, HSE06 and HISS, the highest filled level lies over the conduction edge or within 0.3 eV of it, so in a larger cell the band may take its electrons.", "The film doesn't go back once this form is undone, but in r²SCAN stays 0.37 eV over where it began, which could hide a gain of its own."]}, {"hydrogen_is": "a hydroxyl", "hydrogen": [{"nearest_O_Å": 0.98, "next_O_Å": 2.49, "between_those_O_Å": 2.83, "nearest_O's_metals": "Zn at 2.01 Å (4 O), Zn at 2.05 Å (4 O), Zn at 2.06 Å (4 O)", "Bader_charge_e": 0.53}], "trapped_electrons": {"of_the_highest_filled_level": "In with 3 O has 25% (and gains 0.90 e), Ga with 4 O has 6% (and gains 0.18 e)", "closest_of_those_metals": "In–Ga at 2.70 Å, against 3.22 in the perfect film"}, "H's_wavenumbers_cm⁻¹": [3402, 878, 781], "film's_change": {"furthest_move": "O by 1.54 Å", "move_over_0.5_Å": "3 O, 1 In and 1 Zn", "bonds_broken": "3 In–O, 1 Ga–O and 1 Zn–O", "bonds_made": "1 In–O, 1 Ga–O and 2 Zn–O"}, "atoms_within_3.5_Å_xyz": "H 0.00 0.00 0.00; O 0.91 -0.33 -0.17; Zn 1.53 -0.34 1.74; Zn 0.49 -1.71 -1.62; In -2.42 0.36 -0.12; Zn 1.92 1.32 -0.89; O 0.39 1.30 2.09; O -0.93 -2.67 1.04; O 0.74 2.47 -1.89; Ga -2.31 -2.34 -0.19; O -2.23 2.23 -0.96; O -1.94 -0.37 2.65; O -1.38 -2.31 -1.93; O 1.37 -0.74 -3.00; Ga -1.05 2.27 -2.37; O -1.31 0.61 -3.17; Ga -1.00 -1.96 2.72", "formation_energy_eV": {"r²SCAN": 0.77, "HSE06": 0.54, "DD-PBE0": 0.19, "HISS": 0.33, "HSE06, relaxed": 0.5}, "notes": ["Here, in r²SCAN, the highest filled level lies over the conduction edge or within 0.3 eV of it, so in a larger cell the band may take its electrons."]}, {"hydrogen_is": "a hydroxyl", "hydrogen": [{"nearest_O_Å": 0.985, "next_O_Å": 1.8, "between_those_O_Å": 2.77, "nearest_O's_metals": "Zn at 1.93 Å (4 O), Zn at 1.96 Å (4 O)", "Bader_charge_e": 0.6}], "trapped_electrons": {"of_the_highest_filled_level": "In with 2 O has 32% (and gains 0.88 e)"}, "H's_wavenumbers_cm⁻¹": [3301, 1063, 781], "film's_change": {"furthest_move": "O by 1.13 Å", "move_over_0.5_Å": "1 O", "bonds_broken": "2 In–O"}, "atoms_within_3.5_Å_xyz": "H 0.00 0.00 0.00; O 0.44 -0.70 -0.54; O -0.48 1.49 0.89; Zn 1.80 -1.38 0.63; In -0.85 2.05 -1.24; Zn -0.57 -1.90 -1.73; O -2.30 0.51 -1.33; O 0.91 -1.45 2.37; Zn -1.54 0.97 2.41; In -0.96 -2.13 1.95; O 0.47 1.34 -2.70; O -2.44 -0.63 1.75; O -1.43 -2.74 -0.03; Ga 0.85 2.77 1.24; Ga -3.14 -0.12 0.17; O 3.31 -0.31 0.97", "formation_energy_eV": {"r²SCAN": 0.77, "HSE06": 0.54, "DD-PBE0": 0.2, "HISS": 0.35, "HSE06, relaxed": 0.49}, "notes": ["Here, in r²SCAN, the highest filled level lies over the conduction edge or within 0.3 eV of it, so in a larger cell the band may take its electrons.", "The film doesn't go back once this form is undone, but in r²SCAN stays 0.07 eV over where it began, which could hide a gain of its own."]}], "that_level_with_the_lower_of_H⁻_and_a_hydroxyl_beside_two_trapped_electrons_eV": {"r²SCAN": 1.1, "HSE06": 0.87, "DD-PBE0": 0.54, "HISS": 0.61, "HSE06, relaxed": 0.77}, "methods_agree_on_that_one's_sign": true, "note_on_it": "In r²SCAN and HSE06 it rests on a shallow trap, whose electrons the band may take in a larger cell.", "notes": ["The defect was undone at 50 minima of charge +1, and the film gained under 0.05 eV at each."], "run_times": ["rough r²SCAN relaxations of a search, in our DFT code, 177 runs (161 to 162 atoms): 71 to 3,936 s each on 4 vCPUs (AMD EPYC, Intel Xeon).", "r²SCAN single points at the search's sites, with the search for lower states, in our DFT code, 4 runs (162 atoms): 62 to 87 s each on one H200.", "r²SCAN single points at the search's sites, with the search for lower states, in our DFT code (162 atoms): 13 s on one H100.", "r²SCAN relaxation and single point, in our DFT code, 7 runs (162 atoms): 12 to 17 s each on one H200.", "single points in HSE06, DD-PBE0, HISS, with the search for lower states, in our DFT code, 17 runs (161 to 162 atoms): 36 to 50 s each on one H200.", "HSE06 relaxation and single point, in our DFT code, 8 runs (161 to 162 atoms): 20 to 25 s each on one H200.", "r²SCAN relaxation and single point, in our DFT code, 6 runs (161 to 162 atoms): 179 to 700 s each on 8 vCPUs (AMD EPYC, Intel Xeon).", "rough r²SCAN relaxations of a search, in our DFT code (161 atoms): 73 s on 8 vCPUs (AMD EPYC).", "single points in r²SCAN, HSE06, DD-PBE0, HISS, with the search for lower states, in our DFT code (161 atoms): 113 s on one H200.", "single points in HSE06, with the search for lower states, in our DFT code (161 atoms): 37 s on one H200.", "the whole cell's rough r²SCAN force constants, by finite differences, in our DFT code, 14 runs (162 atoms): 117 to 138 s each on one H200.", "r²SCAN saddle search and single point, in our DFT code, 9 runs (162 atoms): 12 to 15 s each on one H200.", "HSE06 saddle search and single point, in our DFT code, 9 runs (162 atoms): 26 to 38 s each on one H200.", "the molecule H₂ in each method, in our DFT code (2 atoms): 104 s on one H200.", "r²SCAN saddle search and single point, in our DFT code, 9 runs (162 atoms): 170 to 519 s each on 8 vCPUs (AMD EPYC, Intel Xeon).", "single points in HSE06, DD-PBE0, HISS, with the search for lower states, in our DFT code, 12 runs (162 atoms): 39 to 70 s each on one H100.", "HSE06 saddle search and single point, in our DFT code, 9 runs (162 atoms): 27 to 42 s each on one H100.", "the whole cell's rough r²SCAN force constants, by finite differences, in our DFT code, 9 runs (162 atoms): 124 to 186 s each on one H100.", "r²SCAN force constants by finite differences, in our DFT code, 7 runs (162 atoms): 10 to 15 s each on one H200.", "HSE06 relaxation and single point, in our DFT code, 3 runs (162 atoms): 25 to 36 s each on one H100.", "r²SCAN force constants by finite differences, in our DFT code, 3 runs (162 atoms): 905 to 2,102 s each on 8 vCPUs (Intel Xeon)."]}